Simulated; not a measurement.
{"formula": "Tl3Mg2SbS6", "space_group": "C2/m", "property": "refractive index and optical absorption", "method": {"name": "r²SCAN with spin–orbit coupling, by independent particles, with the shift that would give HSE06's gap without the coupling, and without excitons, local fields or phonons", "program": "dft", "known_error": "In our tests it missed 15 measured gaps of compounds of Tl, Pb or Bi by 0.4 eV on average, mostly too low, and eight refractive indices were 4% too high."}, "notes": ["Each transition is smeared by 0.1 eV, which limits how well an onset is placed."], "caution": "Some of these results are doubtful; see the notes after them.", "values": {"refractive_index_at_long_wavelengths": 3.1, "electronic_permittivity": 9.62, "refractive_index_at_589_nm": 3.17, "refractive_index_at_589_nm_by_polarisation": {"at 7° from a": 3.09, "nearly perpendicular to the ab plane": 3.27, "along b": 3.19}, "birefringence_at_long_wavelengths": 0.657, "birefringence_at_589_nm": 0.185, "abbe_number": null, "onset_of_direct_absorption_at_1_per_μm_eV": 0.59, "onset_above_band_gap_eV": 0.07, "onset_of_direct_absorption_at_10_per_μm_eV": 1.87, "direct_absorption_at_589_nm_per_μm": 11, "efficiency_of_an_ideal_solar_cell_0.5_μm_thick_by_direct_absorption_percent": 13.6}, "structure": {"cell": {"a": 6.595, "b": 11.396, "c": 7.736, "beta": 106.19}, "sites": [["Tl", "2a", 0, 0, 0], ["Tl", "4g", 0, 0.3273, 0], ["Mg", "4h", 0, 0.1666, 0.5], ["Sb", "2d", 0, 0.5, 0.5], ["S", "4i", 0.2439, 0, 0.6951], ["S", "8j", 0.223, 0.3402, 0.6848]], "relaxed_in": "r²SCAN", "starting_structure": "a calculated one from the Alexandria database"}, "ground_state": {"method": "r²SCAN", "program": "dft", "energy_above_hull_meV_per_atom": 38, "magnetic_order": "none"}, "notes_on_the_results": {"notes": ["Every transition is moved up by 0.34 eV, which without the coupling would make the least direct gap 0.62 eV, as in HSE06. The coupling narrows r²SCAN's least direct gap by 0.03 eV, to 0.25 eV, which the shift makes 0.59 eV. It narrows r²SCAN's band gap by 0.03 eV, and the same change turns the 0.55 eV in HSE06 into 0.52 eV.", "Some polarisation reaches 1 per μm at 0.59 eV, and at 1.24 eV all of them do, a spread of 0.65 eV. The first polarisation lies nearly perpendicular to the ab plane and the last nearly perpendicular to the bc plane, 68° apart.", "Up to 8 eV, the mean ε₂, smoothed by 0.1 eV, has peaks of 1.6 at 0.7 eV and 11 at 5.4 eV.", "Light of 589 nm lies above the direct gap, so the index there is the real part of a complex one, which we haven't tested and which can change fast with the wavelength. The mean index doesn't rise from 656 nm to 486, where it is 3.39 and 3.39, so it has no Abbe number.", "Sunlight (AM1.5G) offers 66.1 mA/cm² above the band gap of 0.52 eV, of which a film 500 nm thick on a mirror, with no reflection at its front, absorbs 57.1 by direct transitions. With only the radiative loss of a perfect absorber with that gap, a film's efficiency would be 13.6%. That is as uncertain as the absorption near the edge.", "Without the coupling, by the same functional and shift, absorption would reach 1 per μm at 0.62 eV, which is 0.07 eV above its band gap of 0.55 eV; the spread between polarisations would be 0.65 eV; at 589 nm the absorption would be 11 per μm and the index 3.08; a film's efficiency would be 14.7%.", "The shift exceeds the unshifted direct gap with the coupling, so the strength of the absorption near the edge is uncertain.", "The onsets share the error of HSE06's gap. In our tests on 27 semiconductors to which it gave under 1 eV, HSE06 missed the measured gap by 0.2 eV on average.", "The remaining notes are on the crystal's structure and ground state.", "In r²SCAN, a gap as narrow as this crystal's is often half the real one, or less."]}, "run_times": {"this_property": ["r²SCAN single point (12 atoms, 32 k-points): 9 s on 4 vCPUs (Intel Xeon).", "r²SCAN single point (12 atoms, 180 k-points): 12 s on 16 vCPUs (AMD EPYC).", "HSE06 single point with band energies, 2 runs (12 atoms, 63 k-points): 44 s (bands at 5 k-points) and 48 s (bands at 4 k-points) on 16 vCPUs (Intel Xeon).", "r²SCAN+SOC single point with band energies (12 atoms, 63 k-points, with a search for the band edges over many further k-points): 33 s on 16 vCPUs (Intel Xeon).", "r²SCAN+SOC ground state and band symmetries (12 atoms, 4×4×4 k-mesh): 46 s on 16 vCPUs (Intel Xeon).", "r²SCAN+SOC single point with independent-particle optics (12 atoms, 180 k-points, 1,440-point k-mesh for the optics, 214 bands): 14 min on 16 vCPUs (Intel Xeon).", "r²SCAN single point with independent-particle optics (12 atoms, 180 k-points, 1,440-point k-mesh for the optics, 107 bands): 81 s on 16 vCPUs (Intel Xeon).", "r²SCAN single point with independent-particle optics (12 atoms, 108 k-points, 107 bands, k·p interpolation between the k-points): 85 s on 4 vCPUs (Intel Xeon).", "Together these used 5.0 vCPU-hours."]}}